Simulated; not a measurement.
{"formula": "Na3Sc3CrTe8", "space_group": "R-3m", "property": "orbital make-up of the electronic states", "method": {"name": "r²SCAN+rVV10, with Löwdin's projections of the states", "program": "our DFT code", "known_error": "In our tests on 61 crystals, our DFT code and VASP agreed within 0.05 eV on a centre and 1 point on a share nine times in ten, but another choice of orbitals often changes a share by 10 to 60% of itself, and typically moves a centre by 0.1 eV, or by 0.3 for an early metal's d and 0.7 for a metal's p."}, "notes": ["Our DFT code projects the states on free atoms' orbitals, made orthogonal by Löwdin's method, and our own script averages over energy, so counts and shares are approximate.", "A shell's centre is the mean energy of the middle 80% of its filled states, over all its element's atoms, and its marks are the means around their 10% and 90% points. Its count includes its share of the bonds, so a formally empty shell has one too.", "Energies are from the Fermi level, and states are counted down to −17 eV. A shell may have gaps between its marks, so its centre is a mean and needn't be a level. Weight in a distant band can pull a mark far out, and the centre too.", "Densities of states are of both spins, and are converged to about 5%, except beside narrow peaks and in dips. Those at the Fermi level are averaged over about 0.1 eV, so beside a steep edge they take in its tail.", "The rest of the states lies in shells that aren't named, such as most elements' outer s, or in no orbital, as between the atoms. Most metals' empty p shells aren't projected on, so their neighbours' counts and shares take in part of that weight.", "The d shell of Sc is wide enough to take in part of the neighbours' states, so its weight in the filled states and at the Fermi level can be too high.", "These states are calculated without spin–orbit coupling, which would split Te 5p.", "The remaining notes are on the crystal's structure and ground state.", "r²SCAN+rVV10 can give a metal moments that are too large, or that the real one lacks, and can choose the wrong order."], "structure": {"cell": {"a": 8.145, "c": 22.911}, "sites": [["Na", "9d", 0.5, 0, 0.5], ["Sc", "9e", 0.5, 0, 0], ["Cr", "3a", 0, 0, 0], ["Te", "6c", 0, 0, 0.2588], ["Te", "18h", 0.1607, 0.8393, 0.072]], "relaxed_in": "r²SCAN+rVV10", "starting_structure": "a calculated one from the Alexandria database"}, "values": {"filled_shells": {"Sc 3d": {"electrons_per_atom": 1.7, "centre_eV": null, "lower_mark_eV": null, "upper_mark_eV": -0.9}, "Cr 3d": {"electrons_per_atom": 4.8, "centre_eV": -1.71, "lower_mark_eV": -3.3, "upper_mark_eV": -0.8}, "Te 5s": {"electrons_per_atom": 1.8, "centre_eV": -10.47, "lower_mark_eV": -11.1, "upper_mark_eV": -9.3}, "Te 5p": {"electrons_per_atom": 4.7, "centre_eV": -2.03, "lower_mark_eV": -3.5, "upper_mark_eV": -0.7}}, "states_at_the_fermi_level_per_eV_per_atom": 0.16, "mean_states_per_eV_per_atom_in_ranges_from_the_fermi_level": {"−1.5 to 0 eV": 0.83, "−0.3 to 0 eV": 0.23, "0 to 0.3 eV": 0.14, "0 to 1.5 eV": 0.1}, "shares_at_the_fermi_level_percent": {"Te 5p": 84, "Sc 3d": 9, "Cr 3d": 4, "Te 5s": 1, "the rest": 2}, "states_at_the_fermi_level_per_eV_per_atom_of_its_element": {"Sc 3d": 0.077, "Cr 3d": 0.1, "Te 5s": 0.002, "Te 5p": 0.26}}, "ground_state": {"method": "r²SCAN+rVV10", "program": "our DFT code", "energy_above_hull_meV_per_atom": 44, "magnetic_order": "ferromagnetic"}, "notes_on_the_results": {"notes": ["Part of Sc 3d lies far down, among the s bands, which pull its lower mark down to −6.7 eV, and can pull its centre too, which comes out at −2.00 eV, so neither is given as a value.", "Within 1.5 eV of the Fermi level the density of states, per eV and atom and averaged over about 0.1 eV, is highest (1.57) at −1.35 eV. It stays above half of that from −2.28 to −0.83 eV, which reaches beyond those 1.5 eV. Unaveraged, it is under 0.002, as in a gap or a very light band, from about +0.63 to +1.03 eV.", "The remaining notes are on the crystal's structure and ground state.", "The ground state's Fermi level lies about 0.6 eV below a gap of about 0.4 eV, with 1 hole between them for every 15 atoms."]}, "run_times": {"this_property": ["Our DFT code, r²SCAN+rVV10 single point with density of states (15 atoms, 6×6×6 k-mesh, 10×10×10 k-mesh for the density of states, spin-polarised): 3.4 min on 16 vCPUs (Intel Xeon)."]}}